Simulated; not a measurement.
{"formula": "La5Co2Cu", "space_group": "I4/mcm", "property": "orbital make-up of the electronic states", "method": {"name": "r²SCAN, with Löwdin's projections of the states", "program": "our DFT code", "known_error": "In our tests on 61 crystals, our DFT code and VASP agreed within 0.05 eV on a centre and 1 point on a share nine times in ten, but another choice of orbitals often changes a share by 10 to 60% of itself, and typically moves a centre by 0.1 eV, or by 0.3 for an early metal's d and 0.7 for a metal's p."}, "notes": ["Our DFT code projects the states on free atoms' orbitals, made orthogonal by Löwdin's method, and our own script averages over energy, so counts and shares are approximate.", "A shell's centre is the mean energy of the middle 80% of its filled states, over all its element's atoms, and its marks are the means around their 10% and 90% points. Its count includes its share of the bonds, so a formally empty shell has one too.", "Energies are from the Fermi level, and states are counted down to −12 eV, or −17 for La 5d. A shell may have gaps between its marks, so its centre is a mean and needn't be a level. Weight in a distant band can pull a mark far out, and the centre too.", "Densities of states are of both spins, and are converged to about 5%, except beside narrow peaks and in dips. Those at the Fermi level are averaged over about 0.1 eV, so beside a steep edge they take in its tail.", "The rest of the states lies in shells that aren't named, such as most elements' outer s, or in no orbital, as between the atoms. Most metals' empty p shells aren't projected on, so their neighbours' counts and shares take in part of that weight.", "The d shell of La is wide enough to take in part of the neighbours' states, so its weight in the filled states and at the Fermi level can be too high.", "The f shell of La is empty in the free atom, so its count is mixed in from other states, and its weight in the filled states and at the Fermi level depends much on the projection.", "The remaining notes are on the crystal's structure and ground state.", "r²SCAN puts the magnetic metals Cr, Fe and Co too low in energy beside many of their compounds, so one that has been made can seem unstable, most of all where that element is among its competing phases.", "r²SCAN can give a metal moments that are too large, or that the real one lacks, and can choose the wrong order."], "caution": "The crystal's structure or ground state is in some doubt; see the notes after the results.", "values": {"filled_shells": {"La 5d": {"electrons_per_atom": 2.4, "centre_eV": -1.57, "lower_mark_eV": -3.3, "upper_mark_eV": -0.2}, "La 4f": {"electrons_per_atom": 0.2, "centre_eV": -1.15, "lower_mark_eV": -2.7, "upper_mark_eV": -0.2}, "Co 3d": {"electrons_per_atom": 7.9, "centre_eV": -1.68, "lower_mark_eV": -2.4, "upper_mark_eV": -0.8}, "Cu 3d": {"electrons_per_atom": 9.7, "centre_eV": -2.89, "lower_mark_eV": -3.0, "upper_mark_eV": -2.6}}, "states_at_the_fermi_level_per_eV_per_atom": 0.95, "mean_states_per_eV_per_atom_in_ranges_from_the_fermi_level": {"−1.5 to 0 eV": 1.23, "−0.3 to 0 eV": 1.01, "0 to 0.3 eV": 0.96, "0 to 1.5 eV": 1.36}, "shares_at_the_fermi_level_percent": {"La 5d": 63, "Co 3d": 13, "La 4f": 7, "Cu 3d": 1, "the rest": 16}, "states_at_the_fermi_level_per_eV_per_atom_of_its_element": {"La 5d": 0.96, "La 4f": 0.1, "Co 3d": 0.52, "Cu 3d": 0.074}}, "structure": {"cell": {"a": 7.911, "c": 13.351}, "sites": [["La", "4c", 0, 0, 0], ["La", "16l", 0.1614, 0.6614, 0.1363], ["Co", "8h", 0.3709, 0.8709, 0], ["Cu", "4a", 0, 0, 0.25]], "relaxed_in": "r²SCAN", "starting_structure": "a calculated one from the Alexandria database"}, "ground_state": {"method": "r²SCAN", "program": "our DFT code", "energy_above_hull_meV_per_atom": 99, "magnetic_order": "antiferromagnetic"}, "notes_on_the_results": {"notes": ["Within 1.5 eV of the Fermi level the density of states, per eV and atom and averaged over about 0.1 eV, is highest (1.91) at +0.90 eV. Within 1.5 eV of the Fermi level it is lowest (0.84) at −0.35 eV.", "The remaining notes are on the crystal's structure and ground state.", "In its magnetic order, a distortion strains the crystal by up to 1.3% and shifts atoms by up to 0.02 Å, which is averaged out in the structure that is given."]}, "run_times": {"this_property": ["Our DFT code, r²SCAN single point with density of states, with its SCF unconverged (32 atoms, 4×4×4 k-mesh, 384-point k-mesh for the density of states, spin-polarised): 28 min on 16 vCPUs (Intel Xeon).", "Our DFT code, r²SCAN single point with density of states (32 atoms, 4×4×4 k-mesh, 384-point k-mesh for the density of states, spin-polarised): 36 min on 32 vCPUs (Intel Xeon).", "Together these used 26 vCPU-hours."]}}